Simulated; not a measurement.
{"formula": "Ag3In", "space_group": "C2/m", "property": "orbital make-up of the electronic states", "method": {"name": "r²SCAN, with Löwdin's projections of the states", "program": "our DFT code", "known_error": "In our tests on 61 crystals, our DFT code and VASP agreed within 0.05 eV on a centre and 1 point on a share nine times in ten, but another choice of orbitals often changes a share by 10 to 60% of itself, and typically moves a centre by 0.1 eV, or by 0.3 for an early metal's d and 0.7 for a metal's p."}, "notes": ["Our DFT code projects the states on free atoms' orbitals, made orthogonal by Löwdin's method, and our own script averages over energy, so counts and shares are approximate.", "A shell's centre is the mean energy of the middle 80% of its filled states, over all its element's atoms, and its marks are the means around their 10% and 90% points. Its count includes its share of the bonds, so a formally empty shell has one too.", "Energies are from the Fermi level, and states are counted down to −12 eV, or −17 for In 5s and In 5p. A shell may have gaps between its marks, so its centre is a mean and needn't be a level. Weight in a distant band can pull a mark far out, and the centre too.", "Densities of states are of both spins, and are converged to about 5%, except beside narrow peaks and in dips. Those at the Fermi level are averaged over about 0.1 eV, so beside a steep edge they take in its tail.", "The rest of the states lies in shells that aren't named, such as most elements' outer s, or in no orbital, as between the atoms. Most metals' empty p shells aren't projected on, so their neighbours' counts and shares take in part of that weight.", "These states are calculated without spin–orbit coupling, which would split In 5p."], "caution": "The crystal's structure or ground state is in some doubt; see the notes after the results.", "values": {"filled_shells": {"Ag 4d": {"electrons_per_atom": 9.8, "centre_eV": -5.06, "lower_mark_eV": -6.2, "upper_mark_eV": -3.9}, "In 5s": {"electrons_per_atom": 1.3, "centre_eV": -6.05, "lower_mark_eV": -8.8, "upper_mark_eV": -1.3}, "In 5p": {"electrons_per_atom": 2.6, "centre_eV": -3.48, "lower_mark_eV": -6.9, "upper_mark_eV": -0.6}}, "states_at_the_fermi_level_per_eV_per_atom": 0.27, "mean_states_per_eV_per_atom_in_ranges_from_the_fermi_level": {"−1.5 to 0 eV": 0.27, "−0.3 to 0 eV": 0.28, "0 to 0.3 eV": 0.26, "0 to 1.5 eV": 0.26}, "shares_at_the_fermi_level_percent": {"In 5p": 41, "Ag 4d": 12, "In 5s": 10, "the rest": 38}, "states_at_the_fermi_level_per_eV_per_atom_of_its_element": {"Ag 4d": 0.041, "In 5s": 0.1, "In 5p": 0.43}}, "structure": {"cell": {"a": 9.812, "b": 3.068, "c": 5.018, "beta": 102.37}, "sites": [["Ag", "2a", 0, 0, 0], ["Ag", "4i", 0.2512, 0, 0.7535], ["In", "2d", 0, 0.5, 0.5]], "relaxed_in": "r²SCAN", "starting_structure": "a calculated one from the Alexandria database"}, "ground_state": {"method": "r²SCAN", "program": "our DFT code", "energy_above_hull_meV_per_atom": 25, "magnetic_order": "none"}, "notes_on_the_results": {"notes": ["Within 1.5 eV of the Fermi level the density of states, per eV and atom and averaged over about 0.1 eV, is highest (0.32) at the upper end of that range. Within 1.5 eV of the Fermi level it is lowest (0.24) at +1.05 eV.", "The remaining notes are on the crystal's structure and ground state.", "The crystal lies 25 meV per atom above another structure of this formula, one built by analogy with a form of Au₃In, in space group Pmmn.", "Another structure of this formula, a measured one (COD 1510013) in space group Pm-3m, lies 12 meV per atom below the crystal."]}, "run_times": {"this_property": ["Our DFT code, r²SCAN single point with density of states (4 atoms, 1,008 k-points, 6,776-point k-mesh for the density of states): 48 s on 16 vCPUs (Intel Xeon)."]}}